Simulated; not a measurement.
{"formula": "Ca3Mg2Cu2P4", "space_group": "P-3m1", "property": "electronic permittivity and Born charges", "method": {"name": "HSE06 perturbation theory, with the ions held, on the structure from r²SCAN", "program": "dft", "known_error": "In our tests of HSE06 on 19 crystals without moments, the electronic permittivity was typically 2% from the measured one, and at worst 35% too low."}, "notes": ["The indices and the reflectance, at normal incidence, hold well below the gap and above the vibrations, and the polarisability is by Clausius and Mossotti's relation. A single permittivity is a mean over directions, and the single index and the reflectance follow from the mean electronic permittivity. The principal indices are listed lowest first, and the birefringence is their spread.", "Tensors have x along a and y in the plane of a and b, and a Born tensor is that of the atom at its site's listed position, with a row for each direction of the field. An element's sites are numbered in the structure's order.", "The structure's stability wasn't tested in HSE06."], "caution": "Some of these results are doubtful; see the notes after them.", "structure": {"cell": {"a": 4.104, "c": 14.827}, "sites": [["Ca", "1a", 0, 0, 0], ["Ca", "2c", 0, 0, 0.2617], ["Mg", "2d", "1/3", "2/3", 0.4369], ["Cu", "2d", "1/3", "2/3", 0.8685], ["P", "2d", "1/3", "2/3", 0.1309], ["P", "2d", "1/3", "2/3", 0.6175]], "relaxed_in": "r²SCAN", "starting_structure": "a calculated one, made by putting other elements into a structure from the Materials Project or the Crystallography Open Database and relaxing it with the learned potential PET-OMat"}, "values": {"electronic_permittivity": 8.46, "refractive_index": 2.91, "principal_refractive_indices": [2.817, 2.954, 2.954], "birefringence": 0.138, "reflectance_below_the_gap": 0.239, "electronic_polarisability_Å3_per_formula_unit": 36.8, "electronic_permittivity_tensor": [[8.73, 0, 0], [0, 8.73, 0], [0, 0, 7.93]], "born_charges_e": [{"site": "Ca1", "mean": 2.45, "tensor": [[2.33, 0, 0], [0, 2.33, 0], [0, 0, 2.69]]}, {"site": "Ca2", "mean": 2.43, "tensor": [[2.27, 0, 0], [0, 2.27, 0], [0, 0, 2.75]]}, {"site": "Mg", "mean": 1.72, "tensor": [[1.71, 0, 0], [0, 1.71, 0], [0, 0, 1.73]]}, {"site": "Cu", "mean": 0.37, "tensor": [[0.51, 0, 0], [0, 0.51, 0], [0, 0, 0.09]]}, {"site": "P1", "mean": -2.8, "tensor": [[-2.84, 0, 0], [0, -2.84, 0], [0, 0, -2.7]]}, {"site": "P2", "mean": -2.95, "tensor": [[-2.81, 0, 0], [0, -2.81, 0], [0, 0, -3.22]]}]}, "ground_state": {"method": "r²SCAN", "program": "dft", "energy_above_hull_meV_per_atom": 16, "magnetic_order": "none"}, "notes_on_the_results": {"notes": ["Those differ slightly, which adds to the error of any difference between the runs, and can by itself fail a check.", "The field's first k-mesh was too coarse, so HSE06's response is from a finer one.", "Where the gap without exact exchange is narrow or closed, as it is here, HSE06's electronic permittivity can be far off.", "The remaining notes are on the crystal's structure and ground state.", "At its size, the gap in r²SCAN is typically 20 to 40% too narrow, by our tests, and can be under half the real one."]}, "run_times": {"this_property": ["HSE06 single point (11 atoms, 36 k-points): 10 s on 16 vCPUs (AMD EPYC).", "HSE06 DFPT permittivity and Born charges with their ground state (11 atoms, 36 k-points): 10 min on 16 vCPUs (Intel Xeon).", "HSE06 DFPT permittivity and Born charges with their ground state (11 atoms, 98 k-points, 576-point k-mesh for the field's response in a reduced basis, 784-point k-mesh for the sum of the electric susceptibility, 9-point k-mesh for the exact exchange in that response): 18 min on 32 vCPUs (Intel Xeon).", "r²SCAN DFPT permittivity and Born charges with their ground state (11 atoms, 36 k-points): 68 s on 4 vCPUs (Intel Xeon).", "r²SCAN DFPT permittivity and Born charges with their ground state (11 atoms, 98 k-points, 576-point k-mesh for the density and further k-points of its own for the field's response): 52 s on 16 vCPUs (Intel Xeon).", "Together these used 13 vCPU-hours."]}}